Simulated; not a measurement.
{"formula": "La2NiPd3As4", "space_group": "P-4m2", "property": "orbital make-up of the electronic states", "method": {"name": "r²SCAN, with Löwdin's projections of the states", "program": "our DFT code", "known_error": "In our tests on 61 crystals, our DFT code and VASP agreed within 0.05 eV on a centre and 1 point on a share nine times in ten, but another choice of orbitals often changes a share by 10 to 60% of itself, and typically moves a centre by 0.1 eV, or by 0.3 for an early metal's d and 0.7 for a metal's p."}, "notes": ["Our DFT code projects the states on free atoms' orbitals, made orthogonal by Löwdin's method, and our own script averages over energy, so counts and shares are approximate.", "A shell's centre is the mean energy of the middle 80% of its filled states, over all its element's atoms, and its marks are the means around their 10% and 90% points. Its count includes its share of the bonds, so a formally empty shell has one too.", "Energies are from the Fermi level, and states are counted down to −12 eV, or −17 for La 5d, As 4s and As 4p. A shell may have gaps between its marks, so its centre is a mean and needn't be a level. Weight in a distant band can pull a mark far out, and the centre too.", "Densities of states are of both spins, and are converged to about 5%, except beside narrow peaks and in dips. Those at the Fermi level are averaged over about 0.1 eV, so beside a steep edge they take in its tail.", "The rest of the states lies in shells that aren't named, such as most elements' outer s, or in no orbital, as between the atoms. Most metals' empty p shells aren't projected on, so their neighbours' counts and shares take in part of that weight.", "The d shell of La is wide enough to take in part of the neighbours' states, so its weight in the filled states and at the Fermi level can be too high.", "The f shell of La is empty in the free atom, so its count is mixed in from other states, and its weight in the filled states and at the Fermi level depends much on the projection."], "structure": {"cell": {"a": 4.418, "c": 9.817}, "sites": [["La", "2g", 0, 0.5, 0.2456], ["Ni", "1a", 0, 0, 0], ["Pd", "1b", 0.5, 0.5, 0], ["Pd", "2g", 0, 0.5, 0.622], ["As", "1c", 0.5, 0.5, 0.5], ["As", "1d", 0, 0, 0.5], ["As", "2g", 0, 0.5, 0.8766]], "relaxed_in": "r²SCAN", "starting_structure": "a calculated one from the Alexandria database"}, "values": {"filled_shells": {"La 5d": {"electrons_per_atom": 2.1, "centre_eV": -2.82, "lower_mark_eV": null, "upper_mark_eV": -0.5}, "La 4f": {"electrons_per_atom": 0.2, "centre_eV": -1.95, "lower_mark_eV": -5.2, "upper_mark_eV": -0.3}, "Ni 3d": {"electrons_per_atom": 8.9, "centre_eV": -1.53, "lower_mark_eV": -2.9, "upper_mark_eV": -0.6}, "Pd 4d": {"electrons_per_atom": 9.2, "centre_eV": -3.82, "lower_mark_eV": -5.6, "upper_mark_eV": -1.8}, "As 4s": {"electrons_per_atom": 1.6, "centre_eV": -11.54, "lower_mark_eV": -12.7, "upper_mark_eV": -5.5}, "As 4p": {"electrons_per_atom": 3.6, "centre_eV": -3.89, "lower_mark_eV": -6.1, "upper_mark_eV": -0.9}}, "states_at_the_fermi_level_per_eV_per_atom": 0.33, "mean_states_per_eV_per_atom_in_ranges_from_the_fermi_level": {"−1.5 to 0 eV": 0.71, "−0.3 to 0 eV": 0.42, "0 to 0.3 eV": 0.36, "0 to 1.5 eV": 0.35}, "shares_at_the_fermi_level_percent": {"As 4p": 31, "Ni 3d": 20, "La 5d": 19, "Pd 4d": 18, "La 4f": 5, "As 4s": 3, "the rest": 5}, "states_at_the_fermi_level_per_eV_per_atom_of_its_element": {"La 5d": 0.31, "La 4f": 0.075, "Ni 3d": 0.66, "Pd 4d": 0.2, "As 4s": 0.023, "As 4p": 0.26}}, "ground_state": {"method": "r²SCAN", "program": "our DFT code", "energy_above_hull_meV_per_atom": 56, "magnetic_order": "none"}, "notes_on_the_results": {"notes": ["Part of La 5d lies far down, among the s bands, which pull its lower mark down to −8.8 eV, so that isn't given as a value.", "Within 1.5 eV of the Fermi level the density of states, per eV and atom and averaged over about 0.1 eV, is highest (1.56) at the lower end of that range. Within 1.5 eV of the Fermi level it is lowest (0.25) at +1.05 eV."]}, "run_times": {"this_property": ["Our DFT code, r²SCAN single point with density of states (10 atoms, 256 k-points, 1,575-point k-mesh for the density of states): 35 s on 16 vCPUs (AMD EPYC)."]}}